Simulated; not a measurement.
{"material": "amorphous SiO₂/largely crystalline HfO₂ with an oxide layer of 50% La and 50% Zr, at 3.6×10¹⁴ cations/cm²", "family": "thinner and thicker dipole layers between amorphous silica and largely crystalline hafnia", "design": {"dopant": "La", "codopant": "Zr", "share": 50, "cations": 4}, "added_cations_1e14_per_cm2": {"La": 1.81, "Zr": 1.81}, "method": "Learned potentials made this structure. NEP89 quenched the two films, and PET-MAD relaxed them, and then, with every mass set to 25 u, melted the middle of the stack at 5000 K, held it at 3200 K for 4.5 ps, cooled it to 1400 K in 9 ps and then to 100 K, and relaxed it. r²SCAN at 500 eV (PAW, Γ point, dipole correction) then relaxed it for up to 12 steps, towards 0.12 eV/Å. Atoms tagged 0 stayed where the potentials put them, and those tagged 2 moved as one body. The undoped stacks' and crystalline oxides' values were calculated beforehand in the DFT code, with the same PAW files. A threshold shift is the vacuum step of a blank, which is the same stack with a layer of HfO₂, less this stack's. The blank's layer has as many cations as this one. What HSE06 adds to the blank is taken from a blank with eight. No cell was tested for whether bonds still join the silica to the hafnia.", "check_against_measurements": "At this dose the method failed its check. With La, Al and Y, mean shifts from the blank were 0.165 V off, where predicting no shift gives 0.166, though the three came out in the measured order. From the stack with no layer, which wasn't the check's zero, they were 0.05 V off. The measured values were interpolated or scaled from other doses, and the other elements and quantities are unchecked at this one. Measured with La alone, in other stacks: −55 mV for each 10¹⁴/cm² (Suarez-Segovia et al., IEEE Electron Device Letters), and −0.35 V from a cap of unknown dose (Sato et al., VLSI Symposium 2008). No measured shift was compared for Zr.", "limits": "There is no silicon channel, gate metal or fixed charge, and the layer was put at the interface by hand. The potentials have no explicit long-range electrostatics. PET-MAD's energies favour large dipoles more than r²SCAN's do, so it probably exaggerates differences between layers. The slab's free faces can set its gap. The melt's height is fixed by an assumed volume for each oxide, which the added thickness mostly repeats.", "note": "This is one small glass. Its step scatters from glass to glass by 0.6 to 1.2 V, depending on the layer, so only the mean of many is a prediction. A state's shares are as the DFT code divides it among the atoms, and another division would give other shares.", "zero_of_the_shifts": "The blank only adds HfO₂ to HfO₂, which should shift nothing, yet its vacuum step lies 0.21 ± 0.05 V from that of the stack with no layer, for an unknown cause. So the zero of these shifts is unsure by about that much, and those from the blank were mostly more negative than the measured ones.", "threshold_shift_of_all_cells_V": {"mean": -0.257, "standard_error": 0.071, "cells": 127, "mean_from_the_stack_with_no_layer": -0.046}, "r2SCAN": {"vacuum_step_hafnia_less_silica_eV": -1.447, "slab_gap_eV": 4.534, "highest_filled_state_shares": {"Si": 0.0, "O": 0.92, "Hf": 0.03, "La": 0.05, "Zr": 0.0}, "lowest_empty_state_shares": {"Si": 0.0, "O": 0.4, "Hf": 0.51, "La": 0.01, "Zr": 0.08}, "threshold_shift_V": -0.961, "largest_force_left_eV_per_angstrom": 0.119, "dopants": {"La": {"effective_coordination_number": 4.28, "oxygen_bond_angstrom": 2.361, "share_of_its_oxygens_on_Si": 0.4, "share_of_its_oxygens_on_Hf": 0.7}, "Zr": {"effective_coordination_number": 4.42, "oxygen_bond_angstrom": 2.027, "share_of_its_oxygens_on_Si": 0.44, "share_of_its_oxygens_on_Hf": 0.56}}, "Si_O_Si_bridges": 44, "oxygens_on_one_Si": 8, "O_O_bonds": 0}, "structure_from_the_learned_potentials": {"cell_angstrom": [10.5, 10.5, 28.0], "elements": "Si O O O O O Si O O O O O Si Si O Si O O O Si O O O Si O Si Si Si O O Si Si O Si Si Si O O O Si Si O Si O O Si O O O O O Si O Si O O O O Si O Si O Si O O O O O O O O O O O O O O O Hf Hf O O O O O Hf Hf Hf Hf O O O O O O O Hf O Hf Hf O Hf O Hf Hf O O O O O Hf O O O O O O Hf O O O Hf O O Hf Hf O Hf O O Hf O Hf Hf O Hf O O O O O O Hf Hf O La Zr La O Zr O O O O O", "tags": "11011111001111111000010010000111011000100000100000101010101000101110011111122212122121211121221121222221222111211212211212111112221221221112221111111111111", "positions_angstrom": [[9.421, 2.313, 11.588], [1.106, 7.273, 12.888], [5.498, 1.942, 7.84], [6.371, 8.011, 13.935], [8.078, 1.5, 15.024], [3.654, 8.007, 9.94], [2.558, 6.904, 9.469], [2.22, 2.715, 14.185], [8.62, 5.064, 6.74], [3.021, 6.167, 8.046], [3.536, 0.943, 12.349], [8.295, 1.364, 12.298], [5.077, 8.323, 10.654], [7.393, 1.813, 13.59], [1.186, 4.796, 12.909], [7.353, 5.015, 13.675], [5.463, 7.036, 11.562], [2.45, 4.68, 5.837], [6.457, 4.384, 8.069], [3.416, 8.642, 6.301], [3.221, 0.674, 7.48], [8.136, 5.747, 9.413], [1.993, 8.897, 7.097], [6.089, 3.212, 7.018], [8.035, 5.386, 15.056], [8.752, 9.887, 7.362], [2.376, 6.126, 6.531], [6.188, 8.374, 7.852], [5.011, 3.895, 6.014], [3.905, 1.726, 9.956], [1.028, 6.03, 11.853], [3.534, 2.295, 11.439], [9.232, 0.253, 6.063], [8.689, 5.286, 10.881], [1.387, 3.179, 12.91], [0.744, 7.982, 7.624], [3.233, 3.182, 7.833], [9.786, 8.64, 7.535], [1.132, 7.634, 9.153], [7.53, 5.58, 7.856], [8.826, 3.444, 6.641], [0.48, 1.343, 7.68], [0.002, 1.269, 6.12], [3.533, 9.895, 5.271], [2.244, 5.968, 10.756], [3.462, 3.5, 6.233], [7.404, 2.807, 6.17], [4.726, 8.61, 7.234], [8.807, 0.345, 8.681], [3.287, 2.171, 5.326], [5.754, 5.496, 13.712], [3.953, 1.818, 8.382], [4.429, 3.387, 12.168], [2.821, 0.724, 5.874], [3.907, 7.335, 13.748], [9.991, 2.781, 5.714], [5.15, 9.577, 11.678], [9.069, 2.975, 8.183], [5.38, 6.996, 13.171], [6.768, 6.92, 7.434], [9.789, 1.638, 8.74], [0.836, 6.633, 6.693], [4.76, 0.079, 12.896], [7.237, 9.408, 7.188], [1.993, 2.798, 11.445], [10.179, 1.691, 10.304], [8.786, 3.671, 11.013], [3.229, 7.18, 5.62], [1.272, 0.677, 5.36], [10.149, 5.954, 11.03], [7.095, 3.407, 13.545], [6.143, 8.549, 9.458], [1.086, 1.846, 19.032], [9.036, 5.304, 19.042], [9.01, 1.921, 19.029], [10.154, 5.367, 22.68], [2.097, 5.372, 22.719], [7.665, 3.624, 20.911], [2.483, 1.84, 17.576], [0.949, 0.117, 22.3], [1.065, 5.301, 18.876], [10.191, 3.616, 20.723], [2.098, 8.866, 22.72], [3.775, 8.836, 19.032], [4.899, 5.378, 22.661], [10.376, 0.175, 18.672], [3.529, 8.871, 21.185], [10.362, 3.609, 18.648], [2.461, 5.131, 17.33], [9.025, 0.251, 17.158], [4.9, 1.878, 22.663], [1.032, 8.896, 18.718], [10.191, 7.118, 20.723], [4.94, 7.123, 20.703], [1.3, 3.482, 17.119], [6.604, 7.264, 16.837], [8.782, 5.374, 21.207], [4.097, 7.796, 16.732], [8.782, 1.874, 21.207], [0.949, 7.119, 22.302], [7.667, 7.126, 20.912], [6.19, 0.126, 22.295], [4.899, 8.876, 22.659], [2.405, 9.002, 17.256], [0.951, 3.618, 22.302], [2.411, 0.118, 20.901], [4.939, 3.622, 20.707], [4.329, 9.948, 14.3], [8.803, 8.929, 15.41], [3.832, 5.419, 18.837], [6.192, 3.625, 22.294], [6.371, 10.092, 16.685], [3.731, 0.155, 17.131], [7.339, 5.376, 22.724], [3.84, 1.877, 19.09], [2.414, 3.622, 20.905], [10.154, 8.875, 22.679], [8.014, 8.784, 17.264], [9.053, 3.619, 17.068], [2.101, 1.868, 22.719], [6.326, 1.748, 18.478], [6.192, 7.126, 22.292], [6.52, 3.622, 16.788], [7.908, 5.659, 12.281], [5.234, 7.204, 18.518], [7.838, 5.394, 17.112], [10.411, 2.47, 12.876], [3.53, 1.871, 21.188], [7.342, 1.878, 22.729], [7.663, 0.128, 20.913], [5.262, 3.603, 18.477], [7.339, 8.877, 22.725], [3.53, 5.373, 21.187], [5.198, 0.01, 18.57], [2.411, 7.121, 20.9], [8.781, 8.877, 21.206], [9.081, 8.896, 19.044], [1.561, 6.978, 17.031], [3.843, 3.409, 17.021], [4.938, 0.124, 20.706], [10.159, 1.868, 22.676], [10.19, 0.115, 20.72], [0.025, 7.041, 18.637], [7.85, 2.008, 17.109], [9.168, 7.008, 17.195], [10.183, 10.392, 14.995], [2.139, 7.097, 14.596], [4.335, 3.565, 14.444], [1.713, 8.9, 15.302], [5.389, 8.79, 15.482], [1.17, 0.317, 16.985], [5.964, 1.096, 13.371], [2.885, 5.357, 15.355], [6.371, 8.848, 18.868], [6.331, 5.406, 18.588]]}, "structure_after_r2SCAN": {"cell_angstrom": [10.5, 10.5, 28.0], "elements": "Si O O O O O Si O O O O O Si Si O Si O O O Si O O O Si O Si Si Si O O Si Si O Si Si Si O O O Si Si O Si O O Si O O O O O Si O Si O O O O Si O Si O Si O O O O O O O O O O O O O O O Hf Hf O O O O O Hf Hf Hf Hf O O O O O O O Hf O Hf Hf O Hf O Hf Hf O O O O O Hf O O O O O O Hf O O O Hf O O Hf Hf O Hf O O Hf O Hf Hf O Hf O O O O O O Hf Hf O La Zr La O Zr O O O O O", "tags": "11011111001111111000010010000111011000100000100000101010101000101110011111122212122121211121221121222221222111211212211212111112221221221112221111111111111", "positions_angstrom": [[9.408, 2.306, 11.526], [1.084, 7.265, 12.692], [5.498, 1.942, 7.84], [6.373, 7.904, 13.714], [8.047, 1.346, 14.841], [3.606, 8.044, 9.884], [2.551, 6.899, 9.445], [2.205, 2.618, 14.147], [8.62, 5.064, 6.74], [3.021, 6.167, 8.046], [3.466, 0.886, 12.303], [8.351, 1.25, 12.185], [5.041, 8.286, 10.584], [7.385, 1.716, 13.42], [1.335, 4.832, 12.943], [7.372, 4.921, 13.513], [5.404, 6.926, 11.39], [2.45, 4.68, 5.837], [6.457, 4.384, 8.069], [3.416, 8.642, 6.301], [3.221, 0.674, 7.48], [8.166, 5.765, 9.373], [1.993, 8.897, 7.097], [6.089, 3.212, 7.018], [8.083, 5.261, 14.877], [8.752, 9.887, 7.362], [2.376, 6.126, 6.531], [6.188, 8.374, 7.852], [5.011, 3.895, 6.014], [3.878, 1.691, 9.945], [1.076, 5.953, 11.756], [3.479, 2.252, 11.412], [9.232, 0.253, 6.063], [8.7, 5.19, 10.79], [1.378, 3.18, 12.915], [0.744, 7.982, 7.624], [3.233, 3.182, 7.833], [9.786, 8.64, 7.535], [1.11, 7.608, 9.154], [7.53, 5.58, 7.856], [8.826, 3.444, 6.641], [0.48, 1.343, 7.68], [0.002, 1.269, 6.12], [3.533, 9.895, 5.271], [2.308, 5.897, 10.691], [3.462, 3.5, 6.233], [7.404, 2.807, 6.17], [4.726, 8.61, 7.234], [8.807, 0.345, 8.681], [3.287, 2.171, 5.326], [5.777, 5.393, 13.56], [3.953, 1.818, 8.382], [4.402, 3.337, 12.104], [2.821, 0.724, 5.874], [3.915, 7.228, 13.605], [9.991, 2.781, 5.714], [5.108, 9.521, 11.61], [9.069, 2.975, 8.183], [5.371, 6.873, 12.995], [6.768, 6.92, 7.434], [9.789, 1.638, 8.74], [0.836, 6.633, 6.693], [4.711, 0.025, 12.809], [7.237, 9.408, 7.188], [1.95, 2.788, 11.437], [10.236, 1.692, 10.286], [8.643, 3.57, 10.89], [3.229, 7.18, 5.62], [1.272, 0.677, 5.36], [10.23, 5.674, 10.934], [7.134, 3.314, 13.361], [6.145, 8.555, 9.446], [1.073, 1.675, 18.783], [9.019, 5.133, 18.794], [9.001, 1.747, 18.781], [10.152, 5.192, 22.427], [2.095, 5.198, 22.467], [7.663, 3.45, 20.659], [2.451, 1.681, 17.33], [0.947, -0.057, 22.047], [1.047, 5.144, 18.655], [10.189, 3.442, 20.47], [2.096, 8.692, 22.467], [3.762, 8.67, 18.796], [4.896, 5.204, 22.408], [10.362, 0.005, 18.418], [3.527, 8.697, 20.932], [10.349, 3.448, 18.4], [2.449, 4.972, 17.126], [8.997, 0.072, 16.921], [4.898, 1.704, 22.41], [1.024, 8.732, 18.469], [10.189, 6.944, 20.471], [4.938, 6.949, 20.45], [1.274, 3.337, 16.885], [6.585, 7.102, 16.597], [8.78, 5.2, 20.955], [4.076, 7.622, 16.535], [8.779, 1.7, 20.954], [0.947, 6.945, 22.049], [7.665, 6.952, 20.659], [6.188, -0.048, 22.042], [4.897, 8.701, 22.406], [2.401, 8.847, 17.025], [0.948, 3.444, 22.049], [2.409, -0.056, 20.649], [4.937, 3.447, 20.454], [4.331, 9.87, 14.205], [8.799, 8.755, 15.165], [3.817, 5.254, 18.621], [6.189, 3.451, 22.042], [6.346, 9.922, 16.465], [3.7, -0.004, 16.918], [7.337, 5.202, 22.471], [3.822, 1.712, 18.843], [2.411, 3.447, 20.652], [10.152, 8.7, 22.426], [8.012, 8.623, 17.013], [9.024, 3.447, 16.836], [2.098, 1.693, 22.466], [6.31, 1.58, 18.256], [6.189, 6.952, 22.039], [6.477, 3.443, 16.532], [7.938, 5.63, 12.165], [5.225, 7.04, 18.284], [7.828, 5.227, 16.906], [10.333, 2.63, 12.831], [3.528, 1.697, 20.935], [7.339, 1.703, 22.477], [7.661, -0.047, 20.66], [5.246, 3.425, 18.252], [7.336, 8.703, 22.472], [3.527, 5.199, 20.934], [5.186, -0.159, 18.332], [2.408, 6.947, 20.647], [8.779, 8.703, 20.953], [9.076, 8.728, 18.793], [1.52, 6.802, 16.773], [3.814, 3.246, 16.82], [4.936, -0.05, 20.453], [10.156, 1.694, 22.423], [10.187, -0.06, 20.468], [0.015, 6.883, 18.388], [7.83, 1.833, 16.896], [9.143, 6.847, 16.968], [10.19, 10.202, 14.723], [2.112, 6.908, 14.404], [4.409, 3.452, 14.367], [1.719, 8.727, 15.074], [5.376, 8.596, 15.281], [1.144, 0.154, 16.728], [5.937, 1.048, 13.197], [2.995, 5.236, 15.196], [6.357, 8.677, 18.64], [6.309, 5.23, 18.347]]}, "run_times": ["melt and quench of 2 cells with the learned potential PET-MAD, 64 runs (155 atoms): 3,767 to 5,596 s each on 4 vCPUs (AMD EPYC, Intel Xeon).", "r²SCAN relaxation, 128 runs (155 atoms): 109 to 782 s each on 16 vCPUs (AMD EPYC, Intel Xeon).", "HSE06 single point, 3 runs (155 atoms): 532 to 714 s each on 16 vCPUs (AMD EPYC, Intel Xeon)."]}